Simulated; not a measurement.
{"formula": "Ag2MgGeS4", "space_group": "I-4", "property": "point defect", "of": {"defect": "Ni on Mg's site"}, "method": {"name": "DD-RSH-CAM supercell at one k-point, with the atoms held where r²SCAN left them after a search in PBEsol, and corrected for its size", "program": "VASP 6.6.1, with our DFT code for the band gap and the permittivities, and pydefect 0.10.1 for the correction", "known_error": "Only four levels of V to Ni in semiconductors were checked, which were 0.5 eV from measured ones on average and up to 1.2."}, "notes": ["Charges from +4 to −2 were calculated, in a supercell of 48 atoms whose images lie 10.6 Å apart. There, at one mean-value k-point, away from Γ, VASP relaxed 32 defect structures with PBEsol, and then, with r²SCAN, the best at each charge that the defect held. A relaxation stops, often at its first step in the second functional, once it is predicted to gain under 4 meV more in the first or 8 meV in the second, and that gain is counted. One that runs out of steps may have up to 50 meV left. The size correction (after Kumagai and Oba) uses a static permittivity of 7.9 to 8.3 by axis.", "An electron that might trap itself beside it wasn't sought. Only the nearest neighbours are listed, so longer bonds may be left out.", "The remaining notes are on the crystal's structure and ground state.", "r²SCAN puts Cu's and Ag's filled d levels too high, so such a compound's gap is typically 0.6 to 1.1 eV too narrow, and can close."], "caution": "Some of these results are doubtful; see the notes after them.", "values": {"host_band_gap_eV": 3.08, "stable_charges": [0], "further_charges_may_be_stable": true, "transition_levels": []}, "structure": {"cell": {"a": 5.754, "c": 10.812}, "sites": [["Ag", "2a", 0, 0, 0], ["Ag", "2c", 0, 0.5, 0.25], ["Mg", "2b", 0, 0, 0.5], ["Ge", "2d", 0, 0.5, 0.75], ["S", "8g", 0.217, 0.2689, 0.6314]], "relaxed_in": "r²SCAN", "starting_structure": "a calculated one, made by putting other elements into a structure from the Materials Project or the Crystallography Open Database and relaxing it with the learned potential PET-OMat"}, "ground_state": {"method": "r²SCAN", "program": "our DFT code", "energy_above_hull_meV_per_atom": 3, "magnetic_order": "none"}, "notes_on_the_results": {"notes": ["VASP then ran DD-RSH-CAM on seven of the defect's structures and on the perfect cell, with the atoms held. Those are the states that were stable in r²SCAN or might become so, with any other spin that lay lowest in PBEsol but that neither of the two could hold, and the hybrid hasn't tested any other charge. The valence-band top is the perfect cell's highest level, moved by r²SCAN's step from its k-point to the true top, and the gap of 3.1 eV is DD-RSH-CAM's by our DFT code. DD-RSH-CAM's share of exact exchange falls from 100% at short range to 18% at long range, which is the inverse of the crystal's electronic permittivity, and is half way between at 0.4 Å.", "The defect is neutral at every Fermi level, with no level found in the gap. No positive state was found to be stable in the gap (though the crossing (+1/0) lies only 0.05 eV inside the valence band). No negative state was found to be stable in the gap (though the crossing (0/−1) lies only 0.45 eV inside the conduction band).", "Counting from the valence-band top, the study from r²SCAN's energies, in HSE06's gap of 2.4 eV, has (+1/0) at 0.54 eV; (0/−1) at 1.91 eV. That puts (+1/0) 1.88 eV and (0/−1) 0.52 eV below HSE06's conduction-band bottom.", "At a charge of 0, with two unpaired electrons and 95% of the atoms' spin on one Ni, it has 4 S at 2.26 to 2.30 Å, where Mg had 4 S at 2.44 Å.", "At a charge of +1, DD-RSH-CAM leaves a force of 1.6 eV/Å, net of any in the perfect cell, on an atom of a localised state that misses being stable by 0.05 eV, so that state might gain up to some tenths of an eV by relaxing.", "Where Ni has a partly filled d or f shell, its levels are less sure, since its structures and spins come from semilocal functionals, and a hybrid too can misplace such a shell. At a charge of +4 a state with two unpaired electrons lay lowest in PBEsol, but had some of its charge in a band. So the one that was kept, with no unpaired electrons, may be an excited state, and that charge more stable than it seems.", "These further numbers aren't settled. Another state at a charge of +4 isn't counted, since a carrier is held only weakly or loosely, and a distortion that wasn't calculated might trap it. If it is counted, then by DD-RSH-CAM's own states, at +4, +2, +1, 0, −1 and −2, the uncounted state at a charge of +4 misses being stable by 1.33 eV. The energy of so spread a hole depends on the cell. At its one k-point, the perfect crystal's highest filled level lies 0.05 eV below the valence-band top, and the hole gains up to 0.31 eV by exchange with itself."]}, "run_times": {"this_property": ["Our DFT code, r²SCAN DFPT permittivity and Born charges with their ground state (8 atoms, 75 k-points, further k-points of its own for the field's response): 20 s on 16 vCPUs (AMD EPYC).", "Our DFT code, RPA@r²SCAN dielectric matrix at one q-point with its ground state (8 atoms, 4 k-points, 747 empty bands, 150 eV screening cutoff): 18 s on 16 vCPUs (AMD EPYC).", "Our DFT code, DD-RSH-CAM single point (8 atoms, 4×4×4 k-mesh): 33 s on 16 vCPUs (AMD EPYC).", "Our DFT code, DD-RSH-CAM's screened stand-in single point with band energies (8 atoms, 4×4×4 k-mesh, bands at 1 k-point): 40 s on 16 vCPUs (AMD EPYC).", "Our DFT code, r²SCAN single point (8 atoms, 4×4×4 k-mesh): 7 s on 4 vCPUs (AMD EPYC).", "Our DFT code, HSE06 single point with band energies (8 atoms, 4×4×4 k-mesh, bands at 1 k-point): 36 s on 16 vCPUs (AMD EPYC).", "Our DFT code, r²SCAN single point with band energies (8 atoms, 5×5×5 k-mesh, bands at 4 k-points): 7 s on 4 vCPUs (AMD EPYC).", "Our DFT code, r²SCAN DFPT Γ-point phonons, permittivity and Born charges with their ground state (8 atoms, 75 k-points, further k-points of its own for the field's response): 33 s on 16 vCPUs (AMD EPYC).", "pydefect, finite-size charge corrections, 42 runs: 2 to 3 s each on 4 vCPUs, summing to 93 s.", "Its runs, timed or not, include those on the perfect crystal, and the semilocal search for the defect's structures."]}}